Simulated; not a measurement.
{"formula": "CsAg3Ca4F12", "space_group": "Im-3", "property": "effective masses", "method": {"name": "r²SCAN without spin–orbit coupling or phonons, as the bare bands' conductivity masses, averaged over each edge's carriers at 300 K", "program": "The DFT code and BoltzTraP2 26.3.1", "known_error": "We have no test on bands as narrow as its holes', whose masses depend strongly on the functional, and whose real carriers often hop as small polarons, while in our tests the electrons' masses of 12 semiconductors were 8% off HSE06's."}, "notes": ["The distance to the next band is the least at one k-point, among the states within 0.1 eV of the edge.", "Values are capped at 50 mₑ. A heavier mass is only rough, and the interpolation's noise can make it far too light.", "The remaining notes are on the crystal's structure and ground state.", "r²SCAN puts Cu's and Ag's filled d levels too high, so such a compound's gap is typically 1 to 2 eV too narrow, and can close."], "values": {"electron_mass_mₑ": 0.63, "electron_density_of_states_mass_mₑ": 0.62, "effective_density_of_conduction_states_at_300_K_per_cm3": 1.2e+19, "conduction_bottom_at": "Γ", "distance_to_the_next_conduction_band_eV": 2.2, "hole_mass_mₑ": "over 50", "hole_density_of_states_mass_mₑ": 47, "effective_density_of_valence_states_at_300_K_per_cm3": 8e+21, "valence_top_at": "H", "distance_to_the_next_valence_band_eV": 0.0}, "structure": {"cell": {"a": 8.625}, "sites": [["Cs", "2a", 0, 0, 0], ["Ag", "6b", 0, 0.5, 0.5], ["Ca", "8c", 0.25, 0.25, 0.25], ["F", "24g", 0, 0.1919, 0.3001]], "relaxed_in": "r²SCAN", "starting_structure": "a calculated one from the Alexandria database"}, "ground_state": {"method": "r²SCAN", "program": "dft", "energy_above_hull_meV_per_atom": 66, "magnetic_order": "none"}, "notes_on_the_results": {"notes": ["Holes, whose edge lies at H: 130 mₑ in all directions. Their density-of-states mass, with all bands and valleys, is 46.6 mₑ. Three bands meet at the edge, to within 5 meV."]}, "run_times": {"this_property": ["r²SCAN single point with band energies, 2 runs (20 atoms, 3×3×3 k-mesh): 22 s (bands at 18 k-points) and 30 s (bands at 32 k-points) on 4 vCPUs (Intel Xeon).", "r²SCAN single point with band energies, 3 runs (20 atoms, 3×3×3 k-mesh): from 11 s (bands at 65 k-points) to 27 s (bands at 320 k-points) on 16 vCPUs (Intel Xeon), summing to 62 s.", "BoltzTraP2, band interpolation and Boltzmann transport (20 atoms, 4 bands, 75 irreducible k-points): 3 s on 4 vCPUs (AMD EPYC).", "Together these used 20 vCPU-minutes."]}}